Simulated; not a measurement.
{"material": "amorphous Ge₂₇Se₅₀Te₂₃", "nominal_atomic_percent": {"Ge": 27.0, "Se": 50.0, "Te": 23.0}, "how_its_cells_were_made": "A learned potential (a NEP) cooled 6 melts of about 100 atoms (starting temperature 1200 K) at 0.7 K/ps, under 0.3 GPa, and another, PET-MAD, annealed them. VASP, in r²SCAN+rVV10 without spin, then relaxed each glass's atoms and volume at 0 K. The melts were cooled under a load, which was chosen to bring six trial glasses near their measured densities. So fast a quench leaves more disorder than a real glass has, and the composition may really crystallise or unmix.", "cell": "Number 3 of 6. One cell's values scatter about the glass's.", "atoms_in_the_cell": {"Ge": 27, "Se": 50, "Te": 23}, "structure": {"method": "A learned potential's quench, last relaxed in r²SCAN+rVV10 by our DFT code.", "cubic_cell_side_angstrom": 14.813, "positions_angstrom": {"Ge": [[8.11, 11.29, 0.74], [2.67, 12.64, 12.17], [5.87, 12.81, 13.31], [14.13, 9.07, 0.59], [11.36, 0.77, 11.49], [9.95, 2.23, 14.56], [4.88, 10.28, 10.55], [0.24, 4.74, 8.55], [2.1, 13.1, 5.73], [8.16, 5.14, 13.79], [1.89, 2.66, 1.57], [4.78, 0.98, 5.69], [13.14, 12.52, 10.38], [13.18, 2.68, 9.85], [12.73, 9.67, 9.38], [7.68, 3.68, 6.11], [11.11, 9.41, 0.27], [8.08, 4.0, 2.44], [13.34, 1.37, 1.77], [3.0, 0.11, 2.84], [8.16, 8.92, 2.51], [13.36, 8.24, 5.86], [5.13, 8.66, 4.35], [13.65, 14.22, 4.2], [1.91, 8.1, 12.86], [5.58, 7.01, 12.22], [4.12, 10.3, 6.82]], "Se": [[7.91, 7.25, 12.75], [3.65, 3.02, 6.31], [10.11, 4.86, 3.39], [10.43, 4.54, 14.23], [0.51, 2.38, 8.87], [5.55, 11.22, 8.47], [14.53, 14.14, 1.97], [1.31, 9.9, 14.52], [4.09, 13.85, 10.65], [5.3, 10.98, 4.87], [12.6, 1.55, 4.03], [4.25, 8.08, 13.78], [14.5, 3.26, 0.86], [14.39, 7.53, 2.4], [2.53, 10.58, 10.94], [12.59, 7.93, 13.94], [8.89, 11.15, 2.99], [6.41, 3.9, 4.13], [5.04, 4.66, 12.28], [7.3, 7.66, 4.28], [11.66, 0.67, 0.24], [5.29, 7.98, 10.06], [13.99, 10.49, 11.26], [2.77, 0.65, 0.54], [10.01, 7.77, 1.59], [14.24, 8.36, 8.1], [2.36, 12.69, 3.41], [13.11, 2.22, 12.2], [9.22, 1.26, 12.48], [5.53, 0.07, 12.18], [5.27, 0.4, 3.46], [0.75, 5.31, 6.27], [11.56, 13.27, 11.99], [11.44, 1.2, 9.15], [12.79, 4.93, 9.22], [0.23, 14.48, 6.14], [8.24, 1.87, 1.38], [1.82, 11.05, 6.86], [12.15, 11.75, 8.34], [6.5, 9.55, 0.91], [3.94, 13.98, 6.96], [6.68, 11.01, 11.97], [12.72, 10.86, 1.25], [1.74, 1.88, 3.84], [7.16, 3.6, 12.26], [9.66, 10.81, 13.83], [0.1, 14.08, 10.09], [7.28, 13.44, 0.28], [3.78, 12.23, 14.23], [7.04, 5.6, 1.03]], "Te": [[11.83, 12.39, 4.13], [10.88, 8.5, 10.76], [3.45, 8.26, 2.4], [1.38, 4.36, 12.11], [10.17, 3.46, 5.5], [3.89, 4.26, 1.31], [6.78, 5.1, 8.08], [0.72, 6.02, 14.19], [8.81, 8.43, 8.99], [10.94, 9.11, 5.61], [6.96, 0.49, 9.23], [9.94, 6.94, 7.02], [0.44, 9.08, 4.25], [13.27, 5.67, 5.33], [4.72, 3.33, 8.61], [3.05, 5.78, 3.45], [8.94, 13.28, 9.21], [4.09, 7.73, 6.54], [8.42, 12.37, 6.68], [0.59, 14.11, 12.58], [1.89, 6.1, 10.01], [9.98, 14.13, 5.23], [7.3, 1.07, 6.54]]}}, "density": {"method": "The volume that VASP's r²SCAN+rVV10 gave after the learned potential's quench.", "known_error": "It was about 4% under the measured density in 32 chalcogenide glasses and films.", "g_per_cm3": 4.52}, "thermal_conductivity": {"method": "Calculated by the harmonic theory of Allen and Feldman, in r²SCAN+rVV10 without spin, by our plane-wave PAW DFT code. That relaxed the cell's atoms again at its volume, to 0.003 eV/Å, and found its force constants by perturbation theory, at 300 eV and Γ. They were interpolated to 4×4×4 wavevectors, with the long-ranged forces of the Born charges. A mode's diffusivity sums its couplings to the others by the heat flux, and we gave that sum's delta function a Gaussian's standard deviation of 0.36 meV, which is four spacings of the lower half of the modes. The modes have Bose–Einstein statistics, and the structure is frozen at every temperature. Anharmonicity, the long free paths of sound waves, any electrons' heat and a film's interfaces are left out.", "known_error": "It usually reads low, and it failed its check on changes. For about 35 chalcogenide glasses and films at room temperature, it gave a median of about 0.75 of the measured value, and 0.6 to 1.15 for eight in ten. Most bulk selenides read about 0.7, as did Ge₂Sb₂Te₅, the best-measured film, while one laboratory's films and two Te-rich glasses mostly read high. It followed the changes among bulk Ge–Ga–Se glasses, but among like tellurides it did worse than assuming none. Other temperatures are unchecked, and many such glasses soften or crystallise below 600 K.", "at_300_k_w_per_m_k": 0.127, "along_x_y_and_z_at_300_k_w_per_m_k": [0.151, 0.114, 0.114], "by_temperature_w_per_m_k": {"100 K": 0.115, "150 K": 0.121, "200 K": 0.124, "250 K": 0.126, "300 K": 0.127, "400 K": 0.128, "500 K": 0.128, "600 K": 0.128}}, "dielectric_response": {"method": "Perturbation theory in r²SCAN+rVV10 by our DFT code, on one shifted k-point, with the ions' part from the harmonic modes at Γ. One soft mode can dominate that part in a cell.", "known_error": "These weren't checked against measurements, and defect levels in a quenched cell's gap can inflate them. In 99 chalcogenide cells the electronic constant was a median 6% above that of a method in VASP, and the static one 9%.", "electronic_dielectric_constant": 7.73, "static_dielectric_constant": 10.7, "mean_born_charges_e": {"Ge": 2.38, "Se": -1.24, "Te": -0.1}}, "run_times": ["r²SCAN+rVV10 relaxation, perturbation theory with a field and Allen–Feldman sums in our DFT code (100 atoms): 896 s on 16 vCPUs (AMD EPYC)."]}